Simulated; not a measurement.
{"formula": "NaCaMoF6", "space_group": "P-31c", "property": "magnetic ground state among collinear orders", "method": {"name": "r²SCAN+U (U = 2.7 eV on Mo)", "program": "dft", "known_error": "On oxides and halides with a U in our tests, it told rightly whether a magnet has a net moment or is an antiferromagnet in 158 of 184, missed measured ordered moments by 0.3 μB on average, and gave an order to 10 of 11 that really have none. Its competing phases and elements may have used any of our builds. Put on one zero, their energies agreed within 0.13 meV per atom in nine of ten, but about one magnetic run in fifty ended in another state."}, "notes": ["The moments are spins alone, and a site's is that within a sphere whose radius is about 0.4 of its atom's shortest bond. That holds only a third to three quarters of a 4d or 5d ion's spin.", "The gap in r²SCAN+U may be too narrow, but a U on Mo or W can also open a gap in a crystal that is really a metal."], "caution": "Some of these results are doubtful; see the notes after them.", "structure": {"cell": {"a": 5.796, "c": 8.968}, "sites": [["Na", "2b", 0, 0, 0], ["Ca", "2c", "1/3", "2/3", 0.25], ["Mo", "2d", "2/3", "1/3", 0.25], ["F", "12i", 0.0248, 0.361, 0.632]], "relaxed_in": "r²SCAN+U (U = 2.7 eV on Mo)", "starting_structure": "a calculated one from the Alexandria database"}, "values": {"magnetic_order": "antiferromagnetic", "kind_of_order_is_decided_in_this_method": false, "net_moment_μB_per_formula_unit": 0.0, "site_moments_μB": {"Mo": [1.75, -1.75], "F": [0.03, -0.03]}, "list_of_orders": [{"order": "the ground state's order (spins opposed in all of the Mo–Mo pairs at 5.59 Å and none at 5.80 Å)", "energy_meV_per_magnetic_atom": -0.1}, {"order": "spins opposed in half of the Mo–Mo pairs at 5.59 Å and none at 5.80 Å", "energy_meV_per_magnetic_atom": -0.1}, {"order": "spins opposed in 2/3 of the Mo–Mo pairs at 5.59 Å and 2/3 at 5.80 Å", "energy_meV_per_magnetic_atom": 0.0}, {"order": "spins opposed in half of the Mo–Mo pairs at 5.59 Å and 2/3 at 5.80 Å", "energy_meV_per_magnetic_atom": 0.0}, {"order": "parallel spins", "energy_meV_per_magnetic_atom": 0}]}, "ground_state": {"method": "r²SCAN+U", "program": "dft", "energy_above_hull_meV_per_atom": 49}, "notes_on_the_results": {"notes": ["By their coarse meshes of k-points, the list's energies can be several meV off.", "The lowest orders that were compared lie within 1 meV per magnetic atom of each other, so in this method the crystal would order only below about 10 K, if at all, unless other pairs of spins couple more strongly.", "The magnetic order is undecided, since the lowest states are too close to rank with confidence. One of them has a net moment of 3.0 μB per formula unit, and the values are for another. Spins are opposed in all of the Mo–Mo pairs at 5.59 Å and in none at 5.80 Å. The spins form alternating (001) layers, 4.5 Å apart.", "This is the lowest state found from seven collinear starts. The list's distances and energies, per Mo, are from rougher runs with fewer k-points, on the structure relaxed from parallel spins. With the full k-points, and relaxed only where that promised a gain, this state lies 0.1 meV per Mo below parallel spins. Relaxing this order promised next to no gain, so its structure is the one to which the parallel start relaxed. The gap depends on the order: in r²SCAN+U and on the same k-points, another state, with a net moment of 3.0 μB per formula unit, has a gap that is 0.07 eV narrower. The list leaves out further states, from 0.0 up."]}}